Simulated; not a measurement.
{"formula": "K2S", "space_group": "Fm-3m", "property": "relaxed structure and ground state", "method": {"name": "vdW-DF2", "program": "VASP 6.6.1", "in_general": "The crystal is relaxed with density functional theory in VASP, a plane-wave PAW code, using vdW-DF2, a nonlocal van der Waals functional, with spin. DFT starts from a learned potential's guess (PET-MAD or PET-OMat) where that lies near the starting structure, and from the starting structure too where the guess goes far. A few collinear magnetic orders are tried wherever a moment survives, and the relaxation keeps the starting symmetry unless such an order lowers it. All this is at 0 K, for perfectly ordered crystals, without zero-point energy, spin–orbit coupling or a Hubbard U. VASP gives the energies, forces and stresses, and our own optimiser moves the atoms and the cell, with the stress corrected for the finite cutoff."}, "structure": {"cell": {"a": 7.495}, "sites": [["K", "8c", 0.25, 0.25, 0.25], ["S", "4a", 0, 0, 0]], "relaxed_in": "vdW-DF2", "starting_structure": "a measured one from the Crystallography Open Database", "before_relaxation": {"space_group": "Fm-3m", "cell": {"a": 7.391}, "sites": [["K", "8c", 0.25, 0.25, 0.25], ["S", "4a", 0, 0, 0]]}}, "values": {"volume_Å3_per_atom": 35.09, "density_g_per_cm3": 1.74, "formation_energy_eV_per_atom": -1.3, "band_gap_eV": 1.99, "least_direct_gap_eV": 2.16, "magnetic_order": "none"}, "measured": ["Measured at an unlisted temperature: a = 7.391 Å (Zintl et al., Zeitschrift für Elektrochemie und angewandte physikalische Chemie 40, 588, 1934; COD 1011375). Cells that old were often given in kX units, and so may be 0.2% too short. The relaxed volume is 4.3% larger."], "notes_on_the_results": {"notes": ["Relaxed K₂S: space group Fm-3m, 3 atoms in the primitive cell, 35.09 Å³ per atom, 1.74 g/cm³", "Neighbours: K has 4 S at 3.25 Å [KS₄ tetrahedron]. S has 8 K at 3.25 Å [SK₈ cube]. The shortest K–K distance is 3.75 Å.", "Formation energy: −1.300 eV per atom, from bcc K (space group Im-3m) and orthorhombic S₈ (space group Fddd).", "Magnetism: no moments survive from a start with parallel spins.", "Band gap (vdW-DF2): 1.99 eV, indirect, from X to Γ. The least direct gap is 2.16 eV, at Γ."]}, "run_times": {"this_calculation": ["VASP, vdW-DF2 single point (3 atoms, 4×4×4 k-mesh, spin-polarised, light settings): 18 s on 16 vCPUs (Intel Xeon).", "The learned potential PET-OMat, finite-difference Hessian to precondition DFT's relaxation, 2 runs (3 atoms): 13 to 15 s each on 4 vCPUs (Intel Xeon).", "VASP, vdW-DF2 relaxation, 2 runs (3 atoms): 52 s (6×6×6 k-mesh, 3 steps) and 62 s (4×4×4 k-mesh, 4 steps) on 16 vCPUs (AMD EPYC).", "VASP, vdW-DF2 single point with band energies (3 atoms, 5×5×5 k-mesh, bands at 34 k-points): 27 s on 16 vCPUs (AMD EPYC).", "Together these used 44 vCPU-minutes."]}}